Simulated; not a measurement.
{"formula": "Ba2InSbO", "space_group": "P2_1/m", "property": "orbital make-up of the electronic states", "method": {"name": "r²SCAN+rVV10, with Löwdin's projections of the states", "program": "our DFT code", "known_error": "In our tests on 61 crystals, our DFT code and VASP agreed within 0.05 eV on a centre and 1 point on a share nine times in ten, but another choice of orbitals often changes a share by 10 to 60% of itself, and typically moves a centre by 0.1 eV, or by 0.3 for an early metal's d and 0.7 for a metal's p."}, "notes": ["Our DFT code projects the states on free atoms' orbitals, made orthogonal by Löwdin's method, and our own script averages over energy, so counts and shares are approximate.", "A shell's centre is the mean energy of the middle 80% of its filled states, over all its element's atoms, and its marks are the means around their 10% and 90% points. Its count includes its share of the bonds, so a formally empty shell has one too.", "What a shell has below the lowest energy that is counted, as in the 2s bands of N, O and F, is left out, so its count can be short.", "Energies are from the valence-band top, and states are counted down to −12 eV, or −17 for Ba 5p, In 5s and Sb 5s. A shell may have gaps between its marks, so its centre is a mean and needn't be a level. Weight in a distant band can pull a mark far out, and the centre too.", "The shares of the highest filled and the lowest empty state are means over any states that are degenerate with them. Those within 0.3 eV can differ, since a flatter band nearby can outweigh that state.", "The rest of the states lies in shells that aren't named, such as most elements' outer s, or in no orbital, as between the atoms. Most metals' empty p shells aren't projected on, so their neighbours' counts and shares take in part of that weight.", "The empty d shell of Ba is projected on for the shares, and not for the counts.", "The d shell of Ba is wide enough to take in part of the neighbours' states, so its weight in the filled states can be too high.", "These states are calculated without spin–orbit coupling, which would split Ba 5p, In 5p and Sb 5p.", "The remaining notes are on the crystal's structure and ground state.", "The gap of an oxide of Zn, Cd, In or tetravalent Sn in r²SCAN+rVV10 is often half the real one."], "structure": {"cell": {"a": 7.034, "b": 4.582, "c": 10.242, "beta": 104.78}, "sites": [["Ba", "2e", 0.1768, 0.25, 0.395], ["Ba", "2e", 0.7092, 0.25, 0.9151], ["In", "2e", 0.6479, 0.25, 0.3285], ["Sb", "2e", 0.1793, 0.25, 0.7939], ["O", "2e", 0.3454, 0.25, 0.212]], "relaxed_in": "r²SCAN+rVV10", "starting_structure": "a calculated one from the Alexandria database"}, "values": {"filled_shells": {"Ba 5p": {"electrons_per_atom": 5.9, "centre_eV": -13.68, "lower_mark_eV": -14.0, "upper_mark_eV": -13.0}, "In 5s": {"electrons_per_atom": 1.4, "centre_eV": -4.79, "lower_mark_eV": -7.6, "upper_mark_eV": -1.1}, "In 5p": {"electrons_per_atom": 1.8, "centre_eV": -2.46, "lower_mark_eV": -6.9, "upper_mark_eV": -0.8}, "Sb 5s": {"electrons_per_atom": 1.7, "centre_eV": -8.98, "lower_mark_eV": -9.4, "upper_mark_eV": -6.6}, "Sb 5p": {"electrons_per_atom": 4.3, "centre_eV": -1.94, "lower_mark_eV": -4.0, "upper_mark_eV": -0.9}, "O 2p": {"electrons_per_atom": 5.1, "centre_eV": -3.63, "lower_mark_eV": -5.1, "upper_mark_eV": -2.7}}, "shares_within_0.3_eV_of_the_valence_band_top_percent": {"Sb 5p": 42, "Ba 5d": 17, "In 5p": 15, "In 5s": 13, "O 2p": 6, "Sb 5s": 1, "the rest": 7}, "shares_within_0.3_eV_of_the_conduction_band_bottom_percent": {"Ba 5d": 51, "In 5p": 22, "Sb 5p": 7, "Sb 5s": 4, "In 5s": 4, "O 2p": 3, "the rest": 9}, "shares_of_the_highest_filled_state_percent": {"Sb 5p": 46, "In 5s": 17, "In 5p": 13, "Ba 5d": 9, "O 2p": 7, "Sb 5s": 1, "the rest": 7}, "shares_of_the_lowest_empty_state_percent": {"Ba 5d": 48, "In 5p": 25, "Sb 5s": 7, "Sb 5p": 3, "In 5s": 3, "O 2p": 2, "the rest": 12}}, "ground_state": {"method": "r²SCAN+rVV10", "program": "our DFT code", "energy_above_hull_meV_per_atom": 45, "magnetic_order": "none"}, "notes_on_the_results": {"notes": ["The highest energy at which Ba 5p holds most of the states is −12.94 eV, and the next band begins 3.45 eV above that."]}, "run_times": {"this_property": ["Our DFT code, r²SCAN+rVV10 single point with density of states, 2 runs (10 atoms, 105 k-points, 576-point k-mesh for the density of states): 38 to 55 s each on 16 vCPUs (AMD EPYC).", "Of these, the runs added for the analysis of the shells (methods run: r²SCAN+rVV10) used 15 vCPU-minutes.", "Of these, the runs added for the analysis of the band edges (methods run: r²SCAN+rVV10) used 10 vCPU-minutes.", "A calculation may also rest on runs that weren't added for it."]}}